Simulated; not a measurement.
{"formula": "Cu3V2O8", "space_group": "P-1", "property": "surface energy and band edges", "of": {"face": "(0 0 1)", "termination": "O, with O at 0.18 Å and Cu at 0.30 Å beneath it as cut"}, "method": {"name": "r²SCAN on a slab, with HSE06 for the band edges that are marked so", "program": "dft", "known_error": "Magnets with a gap are untested, and on ten faces of other crystals ionisation energies were on average 0.8 eV too low in r²SCAN and 0.4 eV off in HSE06, and up to 1.7 and 1.1 too low."}, "notes": ["The slab was started in the crystal's magnetic order, and no other was tried at the face.", "The band edges are the crystal's own, and leave out the face's states in the gap.", "The moments are sizes, for each element's outermost atoms, however deep those lie. Each is within a sphere whose radius is about 0.4 of its atom's shortest bond, so a change in that bond at the face changes the value by that alone.", "The cut breaks 7.8 Cu–O (1.92 Å) bonds per nm², for the two new faces together.", "The slab's atoms weren't shaken in DFT, so any distortion that orders the orbitals at the face may have been missed. In our tests with a U on six faces whose ions have a choice of orbitals, shaking lowered two surface energies, by 12 and 23%.", "The slab is bare and stoichiometric. A learned potential (PET-OMat) chose its cut and starting positions, from which r²SCAN relaxed it, with its middle held. A reconstruction may have been missed.", "The remaining notes are on the crystal's structure and ground state.", "r²SCAN can choose the wrong magnetic order, or give one to a crystal that really has none."], "caution": "The crystal's structure or ground state is in some doubt; see the notes after the results.", "structure": {"cell": {"a": 5.078, "b": 5.416, "c": 6.501, "alpha": 69.47, "beta": 87.89, "gamma": 68.83}, "sites": [["Cu", "1a", 0, 0, 0], ["Cu", "2i", 0.2638, 0.1873, 0.3289], ["V", "2i", 0.3667, 0.3421, 0.7853], ["O", "2i", 0.1373, 0.6696, 0.6519], ["O", "2i", 0.2282, 0.1975, 0.0325], ["O", "2i", 0.3105, 0.6444, 0.167], ["O", "2i", 0.3796, 0.1396, 0.6221]], "relaxed_in": "r²SCAN", "starting_structure": "a measured one from the Crystallography Open Database", "slab": {"atoms": 78, "thickness_A": 18.2, "surface_cell": {"a": 5.42, "b": 9.63, "gamma": 79.5}}}, "values": {"surface_energy_J_per_m2": 0.6, "ionisation_energy_eV": 6.74, "electron_affinity_eV": 5.6, "ionisation_energy_hse06_eV": 7.75, "electron_affinity_hse06_eV": 4.43, "gap_at_face_eV": 0.73, "empty_surface_states_below_conduction_bottom_eV": 0.4, "tensile_surface_stress_averaged_over_directions_N_per_m": 1.0, "outer_atoms_move_out_from_slab_middle_A": {"O": -0.07}, "moment_within_spheres_of_topmost_atoms_μB": {"Cu": 0.61}, "their_moment_within_spheres_in_the_crystal_μB": {"Cu": 0.67}}, "ground_state": {"method": "r²SCAN", "program": "dft", "energy_above_hull_meV_per_atom": 7, "magnetic_order": "antiferromagnetic"}, "notes_on_the_results": {"notes": ["The remaining notes are on the crystal's structure and ground state.", "Another structure of this formula, a measured one (COD 9015127) in space group P2_1/c, lies 5 meV per atom below the crystal.", "Without a U, the gap in r²SCAN of a compound with moments on an open d shell can be several times too narrow."]}, "run_times": {"this_property": ["The learned potential PET-OMat, first guess at the structure, which DFT may not use (26 atoms): 10 s on 4 vCPUs (Intel Xeon).", "The learned potential PET-OMat, screening and relaxations of candidate slabs, 4 runs: from 84 s (at most 96 atoms, 1 face) to 7.0 min (at most 198 atoms, 6 faces) on 16 vCPUs, summing to 16 min.", "r²SCAN relaxation in a fixed cell, with its SCF unconverged (78 atoms, 6 k-points, spin-polarised, cell with vacuum): 5.5 min on 16 vCPUs (AMD EPYC).", "r²SCAN relaxation in a fixed cell (78 atoms, 6 k-points, spin-polarised, cell with vacuum, 8 steps): 28 min on 32 vCPUs (AMD EPYC).", "r²SCAN relaxation in a fixed cell, 7 runs (spin-polarised, cell with vacuum): from 7.0 min (52 atoms, 6 k-points, 7 steps) to 2.3 h (130 atoms, 12 k-points, 6 steps) on 16 vCPUs, summing to 6.9 h.", "r²SCAN single point, 15 runs (spin-polarised): from 31 s (52 atoms, 6 k-points, cell with vacuum) to 2.4 h (130 atoms, 15 k-points, cell with vacuum) on 16 vCPUs, summing to 5.2 h.", "r²SCAN single point with band energies, 5 runs (spin-polarised): from 10 s (26 atoms, 24 k-points, bands at 1 k-point) to 2.4 h (130 atoms, 15 k-points, bands at 17 k-points, cell with vacuum) on 16 vCPUs, summing to 4.1 h.", "HSE06 single point with band energies (26 atoms, 24 k-points, bands at 4 k-points, spin-polarised): 7.9 min on 16 vCPUs (Intel Xeon).", "HSE06 single point, with its SCF unconverged, 2 runs (78 atoms, 6 k-points, spin-polarised, cell with vacuum): 18 to 22 min each on 32 vCPUs.", "HSE06 single point, 3 runs (78 atoms, 6 k-points, spin-polarised, cell with vacuum): 81 min to 2.0 h each on 32 vCPUs (AMD EPYC), summing to 4.7 h.", "HSE06 single point (52 atoms, 6 k-points, spin-polarised, cell with vacuum): 27 min on 16 vCPUs (AMD EPYC).", "Together these used 460 vCPU-hours.", "These runs were for 4 cuts of its faces together."]}}